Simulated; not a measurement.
{"formula": "NbMo2Cr", "space_group": "F-43m", "property": "orbital make-up of the electronic states", "method": {"name": "r²SCAN, with Löwdin's projections of the states", "program": "our DFT code", "known_error": "In our tests on 61 crystals, our DFT code and VASP agreed within 0.05 eV on a centre and 1 point on a share nine times in ten, but another choice of orbitals often changes a share by 10 to 60% of itself, and typically moves a centre by 0.1 eV, or by 0.3 for an early metal's d and 0.7 for a metal's p."}, "notes": ["Our DFT code projects the states on free atoms' orbitals, made orthogonal by Löwdin's method, and our own script averages over energy, so counts and shares are approximate.", "A shell's centre is the mean energy of the middle 80% of its filled states, over all its element's atoms, and its marks are the means around their 10% and 90% points. Its count includes its share of the bonds, so a formally empty shell has one too.", "Energies are from the Fermi level, and states are counted down to −17 eV. A shell may have gaps between its marks, so its centre is a mean and needn't be a level. Weight in a distant band can pull a mark far out, and the centre too.", "Densities of states are of both spins, and are converged to about 5%, except beside narrow peaks and in dips. Those at the Fermi level are averaged over about 0.1 eV, so beside a steep edge they take in its tail.", "The rest of the states lies in shells that aren't named, such as most elements' outer s, or in no orbital, as between the atoms. Most metals' empty p shells aren't projected on, so their neighbours' counts and shares take in part of that weight.", "The remaining notes are on the crystal's structure and ground state.", "r²SCAN puts the magnetic metals Cr, Fe and Co too low in energy beside many of their compounds, so one that has been made can seem unstable, most of all where that element is among its competing phases.", "r²SCAN can give a metal moments that are too large, or that the real one lacks, and can choose the wrong order."], "values": {"filled_shells": {"Nb 4d": {"electrons_per_atom": 4.2, "centre_eV": -2.34, "lower_mark_eV": -4.2, "upper_mark_eV": -0.7}, "Mo 4d": {"electrons_per_atom": 5.2, "centre_eV": -2.47, "lower_mark_eV": -4.1, "upper_mark_eV": -0.8}, "Cr 3d": {"electrons_per_atom": 5.1, "centre_eV": -1.7, "lower_mark_eV": -3.5, "upper_mark_eV": -0.4}}, "states_at_the_fermi_level_per_eV_per_atom": 0.46, "mean_states_per_eV_per_atom_in_ranges_from_the_fermi_level": {"−1.5 to 0 eV": 1.23, "−0.3 to 0 eV": 0.78, "0 to 0.3 eV": 0.37, "0 to 1.5 eV": 0.79}, "shares_at_the_fermi_level_percent": {"Mo 4d": 35, "Cr 3d": 32, "Nb 4d": 15, "the rest": 19}, "states_at_the_fermi_level_per_eV_per_atom_of_its_element": {"Nb 4d": 0.27, "Mo 4d": 0.32, "Cr 3d": 0.58}}, "structure": {"cell": {"a": 6.249}, "sites": [["Nb", "4a", 0, 0, 0], ["Mo", "4b", 0.5, 0.5, 0.5], ["Mo", "4c", 0.25, 0.25, 0.25], ["Cr", "4d", 0.75, 0.75, 0.75]], "relaxed_in": "r²SCAN", "starting_structure": "a calculated one from the Open Quantum Materials Database"}, "ground_state": {"method": "r²SCAN", "program": "our DFT code", "energy_above_hull_meV_per_atom": 148, "magnetic_order": "ferromagnetic"}, "notes_on_the_results": {"notes": ["Within 1.5 eV of the Fermi level the density of states, per eV and atom and averaged over about 0.1 eV, is highest (1.75) at +1.40 eV. Within 1.5 eV of the Fermi level it is lowest (0.32) at +0.25 eV."]}, "run_times": {"this_property": ["Our DFT code, r²SCAN single point with density of states (4 atoms, 10×10×10 k-mesh, 18×18×18 k-mesh for the density of states, spin-polarised): 37 s on 4 vCPUs (AMD EPYC)."]}}